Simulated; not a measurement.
{"formula": "Ag4HgSi2S7", "space_group": "Cc", "property": "refractive index and optical absorption", "method": {"name": "r²SCAN by independent particles, moved to HSE06's gap, without excitons, local fields, phonons or spin–orbit coupling", "program": "dft", "known_error": "In our tests on 54 crystals with direct gaps over 1.2 eV, it missed the refractive index measured below the gap by 3% on average, while Abbe numbers were about a quarter too high, and absorption near the edge was often only half the measured."}, "notes": ["If p, d or f levels of Hg form a band edge, spin–orbit coupling mixes them, which can shrink the spread between polarisations.", "The onsets share the error of HSE06's gap. In our tests on 80 compounds of Cu or Ag, HSE06 missed the measured gap by 0.35 eV on average, and was usually too narrow.", "The remaining notes are on the crystal's structure and ground state.", "r²SCAN puts Cu's and Ag's filled d levels too high, so such a compound's gap is typically 0.6 to 1.1 eV too narrow, and can close."], "structure": {"cell": {"a": 17.298, "b": 6.697, "c": 10.551, "beta": 92.41}, "sites": [["Ag", "4a", 0, 0.0954, 0], ["Ag", "4a", 0.0646, 0.2739, 0.3649], ["Ag", "4a", 0.2174, 0.3046, 0.0668], ["Ag", "4a", 0.2758, 0.1708, 0.4532], ["Hg", "4a", 0.4316, 0.1592, 0.1908], ["Si", "4a", 0.1395, 0.1824, 0.7101], ["Si", "4a", 0.3482, 0.3282, 0.7813], ["S", "4a", 0.0545, 0.3259, 0.8217], ["S", "4a", 0.1091, 0.1144, 0.1686], ["S", "4a", 0.1616, 0.3414, 0.5456], ["S", "4a", 0.2436, 0.1739, 0.8443], ["S", "4a", 0.316, 0.3674, 0.2509], ["S", "4a", 0.3888, 0.1913, 0.6142], ["S", "4a", 0.4277, 0.2799, 0.9348]], "relaxed_in": "r²SCAN", "starting_structure": "a guess, made by putting other elements into another crystal's structure, and relaxing or resizing it with learned potentials"}, "values": {"refractive_index_at_long_wavelengths": 2.47, "electronic_permittivity": 6.12, "refractive_index_at_589_nm": 2.67, "refractive_index_at_589_nm_by_polarisation": {"at 31° from c": 2.62, "along b": 2.65, "at 33° from a": 2.76}, "birefringence_at_long_wavelengths": 0.101, "birefringence_at_589_nm": 0.143, "abbe_number": null, "onset_of_direct_absorption_at_1_per_μm_eV": 2.46, "onset_above_band_gap_eV": 0.43, "onset_of_direct_absorption_at_10_per_μm_eV": 2.94, "direct_absorption_at_589_nm_per_μm": 0, "efficiency_of_an_ideal_solar_cell_0.5_μm_thick_by_direct_absorption_percent": 11.4}, "ground_state": {"method": "r²SCAN", "program": "dft", "energy_above_hull_meV_per_atom": 3, "magnetic_order": "none"}, "notes_on_the_results": {"notes": ["Every transition is moved up by 0.71 eV, which makes the least direct gap 2.32 eV, as in HSE06. The band gap in HSE06 is 2.03 eV, and without phonons nothing is absorbed between the two.", "The transition across r²SCAN's least direct gap, at Γ, is allowed: its Kane energy 2|p|²/m is 1.07 eV, as a mean over polarisations.", "Some polarisation reaches 1 per μm at 2.35 eV, and at 2.51 eV all of them do, a spread of 0.16 eV. The first polarisation lies perpendicular to the bc plane and the last at 9° from c, 84° apart.", "Up to 9 eV, the mean ε₂, smoothed, has peaks of 2.6 at 3.2 eV, 6.9 at 5.8 eV and 6.7 at 8.3 eV.", "The mean index rises by 0.2583 from 656 to 486 nm, for an Abbe number of 6.5, which doesn't count, since the crystal absorbs at or near those wavelengths.", "Sunlight (AM1.5G) offers 13.9 mA/cm² above the band gap of 2.03 eV, of which a film 500 nm thick on a mirror, with no reflection at its front, absorbs 7.2 by direct transitions. With only the radiative loss of a perfect absorber with that gap, a film's efficiency would be 11.4%."]}, "run_times": {"this_property": ["HSE06 single point with band energies (28 atoms, 30 k-points, bands at 2 k-points): 74 s on 32 vCPUs (AMD EPYC).", "r²SCAN single point with independent-particle optics, 2 runs (28 atoms, 30 k-points): 26 s (1 k-point for the optics, 46 empty bands) and 24 min (115 empty bands) on 16 vCPUs (AMD EPYC).", "Together these used 7.1 vCPU-hours."]}}